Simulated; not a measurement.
{"formula": "Ba2AlSe4", "space_group": "P2_1/m", "property": "band gap", "method": {"name": "HSE06, without phonons or spin–orbit coupling", "program": "dft", "known_error": "In our tests HSE06 closed several narrow gaps, of up to 0.3 eV, and an optical one of 0.75 eV. A zero can also be false where the real crystal has a lower symmetry."}, "notes": ["The calculation keeps the crystal's symmetry, so it could miss a gap that needs orbitals or charges to order, or atoms to pair."], "values": {"band_gap_eV": 0.0}, "structure": {"cell": {"a": 7.403, "b": 6.277, "c": 9.412, "beta": 108.13}, "sites": [["Ba", "2e", 0.2068, 0.25, 0.4263], ["Ba", "2e", 0.2747, 0.25, 0.9474], ["Al", "2e", 0.7444, 0.25, 0.8044], ["Se", "2e", 0.8864, 0.25, 0.0647], ["Se", "2e", 0.9276, 0.25, 0.6388], ["Se", "4f", 0.4916, 0.5108, 0.7285]], "relaxed_in": "r²SCAN+rVV10", "starting_structure": "a guess, made by putting other elements into a known structure and scaling its cell"}, "ground_state": {"method": "r²SCAN+rVV10", "program": "dft", "energy_above_hull_meV_per_atom": 44, "band_gap_eV": 0.0, "magnetic_order": "none"}, "notes_on_the_results": {"notes": ["The remaining notes are on the crystal's structure and ground state.", "The crystal lies 44 meV per atom above another structure of this formula, one built by analogy with a form of Ba₂GaSe₄, in space group P2_1/c."]}, "run_times": {"this_property": ["HSE06 single point with band energies (14 atoms, 36 k-points, bands at 8 k-points): 26 s on 32 vCPUs (AMD EPYC)."]}}